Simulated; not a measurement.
{"formula": "Ca2PdZn7", "space_group": "P-4m2", "property": "optical response and colour of a metal", "method": {"name": "r²SCAN", "program": "dft", "known_error": "In our tests on 21 metals, its reflectance near 633 nm missed the measured one by 4 percentage points in the median, but by 19 to 28 in copper, TiN and AuAl₂, and in an earlier test by 38 in VN."}, "notes": ["The spectrum is that of independent particles, without local fields or spin–orbit coupling. The free electrons' damping isn't calculated, but taken as 0.1 eV. The transitions between bands are smeared by 0.1 eV, and their lifetimes, which would smooth peaks and dips, are left out.", "A reflectance is a flat surface's at normal incidence, and the colour is that of its mirror reflection in daylight. They and ε are means over polarisations. The film is free-standing and has that mean ε, and the sunlight is AM1.5G. The sphere is far smaller than the wavelength, and a value for a range is a mean over photon energy.", "The lowest plasmon is taken as the first energy at which ε₁ rises through zero with an ε₂ under 2, or under 5 if that zero is sharp. The strongest peak of energy loss can lie far higher. Over 8 eV ε₁ often grazes zero, so the plasmon can be many eV wide, and another zero could have counted. Its energy hasn't been tested against measurement."], "values": {"unscreened_plasma_energy_of_free_electrons_eV": 5.87, "least_unscreened_plasma_energy_over_polarisations_eV": 4.02, "polarisation_of_plasmon_and_onset": "across c", "lowest_plasmon_eV": 10.82, "interband_onset_eV": null, "reflectance_percent": {"450 nm": 68, "550 nm": 80, "633 nm": 84, "650 nm": 84}, "permittivity_at_633_nm": {"ε1": -19, "ε2": 8.9}, "interband_ε2": {"0.5 eV": 133, "0.75 eV": 59, "1 eV": 35, "1.25 eV": 26, "1.5 eV": 21, "2 eV": 7.9, "3 eV": 4.5, "5 eV": 4.8}, "plasmonic_quality_−ε1/ε2_at_633_nm": 2.1, "colour_CIELAB": {"L*": 92, "a*": -1, "b*": 10, "C*": 10}, "sunlight_absorbed_by_an_opaque_piece_percent": 20, "daylight_through_a_10_nm_film_percent": 39, "width_of_hyperbolic_range_eV": 0.0, "absorption_of_a_small_sphere_in_water_um2_per_um3": {"400 to 700 nm": 27, "700 to 1350 nm": 2.3}, "mean_interband_ε2_from_800_to_2500_nm": 46}, "structure": {"cell": {"a": 4.135, "c": 10.785}, "sites": [["Ca", "2g", 0, 0.5, 0.2521], ["Pd", "1a", 0, 0, 0], ["Zn", "1b", 0.5, 0.5, 0], ["Zn", "1c", 0.5, 0.5, 0.5], ["Zn", "1d", 0, 0, 0.5], ["Zn", "2g", 0, 0.5, 0.6352], ["Zn", "2g", 0, 0.5, 0.8646]], "relaxed_in": "r²SCAN", "starting_structure": "a calculated one from the Alexandria database"}, "ground_state": {"method": "r²SCAN", "program": "dft", "energy_above_hull_meV_per_atom": 48, "magnetic_order": "none"}, "notes_on_the_results": {"notes": ["The free electrons' plasma energy is 5.87 eV (6.6 across c and 4.0 along c). The plasmon is given for light polarised across c, where the crystal conducts best. With the transitions between bands, the lowest plasmon lies at 10.82 eV, where that polarisation's ε₁ rises through zero and ε₂, with the free electrons' part, is 0.85.", "Up to 8 eV, the mean ε₂ of the transitions between bands has a local peak of 6.2 at 4.4 eV. For light polarised across c, the ε₂ of the transitions between bands is already over 1 at 0.3 eV, the lowest energy that is looked at, so no onset is given. A clear window, in which it stays under 1 just above the plasmon, is looked for only where the plasmon lies under 5 eV.", "The absorption of a small sphere of it in water has no strong, clear peak between 0.5 and 5 eV, but rises to 107 μm² per μm³ by 5 eV. The sphere's plasmon needs ε₁ near −3.5 and a small ε₂."]}, "run_times": {"this_property": ["r²SCAN single point with independent-particle optics (10 atoms, 324 k-points, 162-point k-mesh for the optics, 135 bands, k·p interpolation between the k-points): 95 s on 4 vCPUs (AMD EPYC)."]}}